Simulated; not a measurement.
{"formula": "Bi4O7", "space_group": "P-1", "property": "electronic permittivity and Born charges", "method": {"name": "HSE06 perturbation theory, with the ions held, on the structure from r²SCAN", "program": "dft", "known_error": "In our tests of HSE06 on 19 crystals without moments, the electronic permittivity was typically 2% from the measured one, and at worst 35% too low."}, "notes": ["The indices and the reflectance, at normal incidence, hold well below the gap and above the vibrations, and the polarisability is by Clausius and Mossotti's relation. A single permittivity is a mean over directions, and the single index and the reflectance follow from the mean electronic permittivity. The principal indices are listed lowest first, and the birefringence is their spread.", "Tensors have x along a and y in the plane of a and b, and a Born tensor is that of the atom at its site's listed position, with a row for each direction of the field. An element's sites are numbered in the structure's order.", "The structure's stability wasn't tested in HSE06.", "The values leave out spin–orbit coupling.", "The remaining notes are on the crystal's structure and ground state.", "The gap in r²SCAN is typically 20 to 30% too narrow, by our tests."], "values": {"electronic_permittivity": 5.63, "refractive_index": 2.37, "principal_refractive_indices": [2.306, 2.377, 2.434], "birefringence": 0.128, "reflectance_below_the_gap": 0.166, "electronic_polarisability_Å3_per_formula_unit": 24.9, "electronic_permittivity_tensor": [[5.5, -0.2, -0.05], [-0.2, 5.55, 0.12], [-0.05, 0.12, 5.84]], "born_charges_e": [{"site": "Bi1", "mean": 5.44, "tensor": [[6.02, -0.53, -0.23], [-0.22, 5.32, 0.42], [-0.3, 0.11, 4.97]]}, {"site": "Bi2", "mean": 5.44, "tensor": [[5.47, -0.23, 0.62], [0.17, 5.17, -0.36], [0.17, -0.08, 5.67]]}, {"site": "Bi3", "mean": 4.21, "tensor": [[4.23, -0.08, 0.01], [-0.51, 3.51, 0.33], [-0.01, 0.35, 4.89]]}, {"site": "Bi4", "mean": 4.35, "tensor": [[3.96, -0.42, 0.12], [-0.5, 4.43, 0.33], [0.33, 0.37, 4.68]]}, {"site": "Bi5", "mean": 4.85, "tensor": [[4.42, 0.33, -0.5], [0.28, 5.08, 0.08], [-0.28, 0.02, 5.03]]}, {"site": "O1", "mean": -2.75, "tensor": [[-2.4, 0.4, -0.2], [0.21, -2.39, -0.41], [-0.15, -0.35, -3.46]]}, {"site": "O2", "mean": -2.63, "tensor": [[-2.01, 0.62, 0.01], [0.39, -3.41, -0.31], [0.25, -0.8, -2.47]]}, {"site": "O3", "mean": -2.57, "tensor": [[-1.88, 0.67, -0.44], [0.38, -2.56, 0.35], [-0.43, 0.84, -3.26]]}, {"site": "O4", "mean": -2.61, "tensor": [[-3.21, 0.15, 0.57], [0.13, -1.95, -0.3], [0.96, -0.45, -2.67]]}, {"site": "O5", "mean": -2.69, "tensor": [[-3.44, -0.11, -0.18], [-0.26, -1.77, -0.49], [-0.61, -0.27, -2.87]]}, {"site": "O6", "mean": -2.8, "tensor": [[-2.92, -0.5, 0.39], [0.15, -2.89, -0.21], [0.39, -0.27, -2.6]]}, {"site": "O7", "mean": -2.79, "tensor": [[-2.49, -0.68, 0.02], [-0.25, -3.29, 0.6], [-0.4, 0.55, -2.59]]}]}, "structure": {"cell": {"a": 6.77, "b": 7.01, "c": 7.816, "alpha": 72.7, "beta": 88.79, "gamma": 76.6}, "sites": [["Bi", "1a", 0, 0, 0], ["Bi", "1b", 0, 0, 0.5], ["Bi", "2i", 0.2635, 0.4889, 0.3809], ["Bi", "2i", 0.2737, 0.5203, 0.8749], ["Bi", "2i", 0.4842, 0.0067, 0.7586], ["O", "2i", 0.1115, 0.9113, 0.7733], ["O", "2i", 0.102, 0.6819, 0.535], ["O", "2i", 0.1068, 0.6836, 0.1302], ["O", "2i", 0.2859, 0.0462, 0.4371], ["O", "2i", 0.2842, 0.0677, 0.0237], ["O", "2i", 0.4758, 0.376, 0.6905], ["O", "2i", 0.4739, 0.3386, 0.132]], "relaxed_in": "r²SCAN", "starting_structure": "a measured one from the Crystallography Open Database"}, "ground_state": {"method": "r²SCAN", "program": "dft", "energy_above_hull_meV_per_atom": 0, "magnetic_order": "none"}, "notes_on_the_results": {"notes": ["The field's k-mesh was a little too coarse. So the response is corrected by two thirds of the change that r²SCAN shows from that mesh to a converged one, since HSE06's electronic permittivity changed by about that share in our tests. Uncorrected, its mean is 5.55."]}, "run_times": {"this_property": ["HSE06 single point (22 atoms, 18 k-points): 59 s on 16 vCPUs (AMD EPYC).", "HSE06 DFPT permittivity and Born charges with their ground state (22 atoms, 18 k-points): 11 min on 16 vCPUs (AMD EPYC).", "r²SCAN DFPT permittivity and Born charges with their ground state, 2 runs (22 atoms): 53 s (18 k-points) and 10 min (48 k-points, 6×6×6 k-mesh for the field's response in a reduced basis) on 16 vCPUs (AMD EPYC).", "Together these used 6.3 vCPU-hours."]}}